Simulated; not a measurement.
{"property": "adsorption energy", "adsorbate": "P(NMe2)3", "adsorbate_name": "tris(dimethylamino)phosphine", "adsorbate_formula": "C6H18N3P", "surface": "α-cristobalite SiO₂(101) with 4.9 single silanols per nm²", "series": ["Adsorption of compounds of P on α-cristobalite SiO₂(101) with 4.9 single silanols per nm², changing the ligands", "Adsorption of the compounds M(NMe2)3 on α-cristobalite SiO₂(101) with 4.9 single silanols per nm², changing the central atom M", "Adsorption of P(NMe2)3 on the metals, nitrides and oxides that meet in selective deposition, changing the surface"], "definition": "The energy of the slab with one adsorbate, less those of the relaxed clean slab and the free adsorbate, so that a negative one means binding. It has no zero-point, thermal or spin–orbit term.", "method": "Plane-wave PAW DFT, with a dipole correction and Gaussian smearing of 0.01 eV, extrapolated to none. r²SCAN+rVV10 relaxed the slabs at a cutoff of 570 eV with the Γ point. rev-vdW-DF2, RPBE-D3, HSE06-D3 and ωB97M-V are self-consistent single points on those structures, at 510 eV (570 for ωB97M-V). D3 is the dftd3 library's, with zero damping for RPBE and Becke–Johnson damping for HSE06. The free adsorbate is in a box, at Γ, relaxed from a conformer that the learned potential OrbMol chose. The DFT code's cutoffs are the middle of a smooth edge, and its single points have its search for lower electronic states. The slab's runs have no spin, and that with the adsorbate was tested for a magnetic state.", "slab": "The slab was cut from the bulk crystal, with two sheets of tetrahedra. Its lowest layers are held at the bulk's places, and their cut bonds are capped with H. Its top was annealed with the learned potential PET-MAD-S 1.6, and r²SCAN+rVV10 then chose among several forms. Its cell has 64 O, 32 Si and 16 H, and one adsorbate on one side, which is 0.61 per nm².", "search": "The learned potential PET-MAD with D3 and another learned potential proposed poses from 240 starts and 48 further moves. DFT took a few steps in 10 trials, and went on to relax 4. The search was for the whole molecule, and didn't look for its reactions, whose products may lie much lower. Starts were put in contact, so a barrier may lie between the gas and a structure here.", "known_errors": "Against 14 measured energies of small molecules on hydroxylated silica, r²SCAN+rVV10 failed our check. It missed them by 0.51 eV on average (95% of their mean), mostly binding too strongly, and changes between like cases by 0.30 eV (326%). The other methods' errors in the energies were 83% in rev-vdW-DF2, 78% in RPBE-D3, 101% in HSE06-D3 and 93% in ωB97M-V. All but one of those cases set a powder against the best site of a small patch of glass, which has deep hollows and strained Si. They leave out additions across a Si–O bond, by a rule made after the first results. On quartz, the one crystal, r²SCAN+rVV10's error was 5%. None of those adsorbates had P. In 76 adsorptions of molecules on silicon and, less often, its oxide and nitride, mostly weak ones, the mean differences from our values corrected to CCSD(T) were 8% (0.05 eV) for r²SCAN+rVV10, 10% for rev-vdW-DF2, 12% for ωB97M-V, 15% for RPBE-D3 and 17% for HSE06-D3. In 70 random cases, two searches that were at least as thorough as this one differed by over 0.05 eV in five (by up to 1.2 eV, or about 50%), and in a sixth only one of them found a minimum with the molecule whole. So a lower structure is missed in a few per cent or more. In 25 cases, 1.3 to 2 times the area moved the energy by 0.02 eV on average (1%), and 0.19 at most. In 27 cases on nine crystalline faces, a slab half as thick again moved it by 0.01 eV on average (1%) and 0.08 at most, but on rutile TiO₂(110) the thickness moved it by up to 0.3 eV (12%).", "adsorption_energy_eV": {"r²SCAN+rVV10": -0.99, "rev-vdW-DF2": -0.89, "RPBE-D3": -0.93, "HSE06-D3": -0.98, "ωB97M-V": -0.97}, "agreement": "The 5 functionals agree on the sign. They span 0.10 eV, or 10% of r²SCAN+rVV10's value.", "log10_of_the_desorption_rate_per_s": {"about": "Only an estimate, which takes the binding energy for the barrier. Its prefactor of 1e16 per second is assumed, and could be off by two or three powers of ten. Each 0.1 eV of error in the energy is about another, and r²SCAN+rVV10 mostly binds too strongly, so the true rate is probably higher, and may lie outside the range. A reaction may come first.", "150 °C": {"r²SCAN+rVV10": 4, "range_over_the_functionals": [4, 5]}, "300 °C": {"r²SCAN+rVV10": 7, "range_over_the_functionals": [7, 8]}}, "in_r²SCAN+rVV10": {"geometry": {"about": "A bond here is a distance within 0.4 Å of the sum of two covalent radii, or 0.3 Å with H.", "binding": "No atom of it is within bonding distance of the surface. It accepts 1 hydrogen bond.", "hydrogen_bonds_ang": [{"surface O–H···N": 1.59}], "height_of_its_lowest_C_over_the_outermost_O_ang": 1.14, "its_most_changed_bonds_free_and_adsorbed_ang": {"P–N": [[1.74, 1.781], [1.699, 1.687], [1.699, 1.688]], "C–N": [[1.458, 1.477], [1.458, 1.473], [1.448, 1.456], [1.448, 1.451]]}, "largest_move_in_the_slab_but_for_H_ang": {"O": 0.27}, "shortest_distance_to_its_periodic_images_ang": 7.03}, "parts_of_the_energy_eV": {"straining_the_slab": 0.23, "straining_the_adsorbate": 0.09, "joining_the_two_in_those_shapes": -1.31}, "rVV10's_term_within_the_whole_eV": -0.44, "bader_charges_e": {"net_on_the_adsorbate's_atoms": 0.11, "at_its_closest_bonds_before_and_after": {"surface H (which had bonds to 1 O)": [0.62, 0.62], "adsorbate N (which had bonds to 2 C and 1 P)": [-1.41, -1.38]}}, "dipole_of_the_free_adsorbate_debye": 1.23, "shift_of_the_vacuum_level_on_adsorption_eV": -0.28, "other_relaxed_structures": [{"binding": "No atom of it is within bonding distance of the surface. It accepts 1 hydrogen bond.", "energy_from_the_same_zero_eV": -0.96}, {"binding": "No atom of it is within bonding distance of the surface, and it has no ordinary hydrogen bond.", "energy_from_the_same_zero_eV": -0.89}], "structure": {"about": "In Å, from the slab's nearest atom, with z along the outward normal.", "cell_ang": [[12.857, 0.0, 0.0], [-2.052, 12.692, 0.0], [0.0, 0.0, 29.0]], "adsorbate": ["P -0.94 -0.90 2.73", "C -2.15 1.28 3.77", "N -1.91 0.48 2.58", "C -2.35 1.11 1.36", "H -3.22 1.47 3.89", "H -1.65 2.25 3.70", "H -1.78 0.76 4.65", "H -1.83 2.07 1.21", "H -3.42 1.32 1.39", "H -2.15 0.49 0.49", "C 1.08 0.62 1.92", "N 0.28 -0.54 1.47", "C 1.17 -1.69 1.22", "H 1.61 0.41 2.85", "H 1.81 0.85 1.14", "H 0.43 1.48 2.06", "H 0.58 -2.54 0.87", "H 1.88 -1.41 0.45", "H 1.72 -1.98 2.12", "C -2.43 -3.09 2.84", "N -1.68 -2.21 1.97", "C -2.23 -2.18 0.62", "H -1.99 -3.09 3.84", "H -3.48 -2.79 2.93", "H -2.40 -4.11 2.45", "H -3.22 -1.73 0.59", "H -1.57 -1.64 -0.06", "H -2.31 -3.21 0.25"], "nearest_atoms_of_the_slab": ["H 0.00 0.00 0.00", "H 3.77 -0.46 -0.47", "H -2.52 3.44 -0.54", "O 3.72 0.51 -0.48", "O 0.03 0.46 -0.92", "H 0.03 2.65 -0.54", "O -4.04 -0.96 -1.86", "O -1.93 -5.83 -0.52", "O -1.54 -0.82 -2.71", "O -2.91 -4.27 -2.31", "O 3.97 -2.81 -0.85", "O -0.21 3.59 -0.55", "O -5.64 -2.69 -0.54", "O -3.43 3.47 -0.86", "O 0.80 -1.73 -2.31", "Si -1.58 -5.12 -1.95", "H -5.35 -3.60 -0.44", "Si -0.04 -0.34 -2.31", "O -0.32 -4.12 -1.85", "O -2.87 1.38 -2.42", "Si -5.31 -1.95 -1.95", "H 4.88 -2.83 -0.51", "Si -3.01 -0.17 -2.84", "H -4.24 -6.04 -0.53", "H -1.57 -6.72 -0.37", "O 2.51 2.06 -2.27", "Si 3.86 1.23 -1.92", "Si 0.72 -3.28 -2.77"]}}, "orbital_levels_from_the_vacuum_eV": {"about": "A thin slab's edges differ from a thick crystal's, and may be those of either face. An empty level within 1.2 eV of the vacuum is left out.", "r²SCAN+rVV10": {"clean_slab_over_the_whole_zone": {"highest_filled": -8.31, "lowest_empty": -1.59}, "free_adsorbate": {"highest_filled": -4.72}, "with_the_adsorbate_on_the_mesh": {"highest_filled": -5.3, "lowest_empty": -1.32, "shares_of_those_on_the_adsorbate": [0.99, 0.1]}}, "HSE06": {"clean_slab_over_the_whole_zone": {"highest_filled": -9.17, "lowest_empty": -1.4}, "free_adsorbate": {"highest_filled": -5.33}, "with_the_adsorbate_on_the_mesh": {"highest_filled": -5.96, "shares_of_those_on_the_adsorbate": [0.99]}}}, "runs_below": "They are those on the slab with its adsorbate, and any that ran out of memory. The references' had like inputs, and are left out with their warnings. The first steps were stopped after six on purpose, which the DFT code can call a failure.", "run_times": ["relaxations with a learned potential, and not DFT (140 atoms): 42 s on one shared H100.", "search for poses with the learned potential PET-MAD-S 1.6.0 and D3 (140 atoms): 1,292 s on 16 vCPUs (Intel Xeon).", "r²SCAN+rVV10 first steps from several poses in the DFT code, 3 runs (140 atoms): 419 to 858 s each on 8 vCPUs (AMD EPYC, Intel Xeon).", "r²SCAN+rVV10 relaxation, 4 runs (140 atoms): 283 to 496 s each on 8 vCPUs (AMD EPYC).", "run in the DFT code that needed more memory, 3 runs: 97 to 108 s each on 8 vCPUs (AMD EPYC).", "r²SCAN+rVV10 single point, 3 runs (140 atoms): 87 to 153 s each on 16 vCPUs (AMD EPYC).", "rev-vdW-DF2 and RPBE single points (140 atoms): 78 s on 8 vCPUs (AMD EPYC).", "HSE06 single point (140 atoms): 13 s on one H200.", "ωB97M-V single point (140 atoms): 26 s on one H200."]}